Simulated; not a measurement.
{"material": "amorphous B₅₇Mg₃₁Si₁₂ oxide", "family": "silicate glasses and oxynitrides", "design": {"base": "B", "second": "Si", "second_percent": 12, "third": "Mg", "third_percent": 31, "fourth": null, "fourth_percent": 0, "nitrogen": 0}, "nominal_atomic_percent": {"B": 23.7, "Mg": 12.89, "O": 58.42, "Si": 4.99}, "method": "One cell of this glass, which learned potentials quenched from the melt and DFT then relaxed. One cell's values scatter about the glass's. Springs kept the hot anions from pairing. So fast a quench leaves more disorder than a real glass has, and the composition may really crystallise or unmix. VASP then calculated the cells in r²SCAN+rVV10 at one k-point, without spin. A learned potential proposes how the ions follow a strain or a field, and directions in which it slides are pinned. That can leave one cell's modulus a fifth too high. The moduli are Voigt's averages, an upper bound. Neighbours are counted within 1.32 times the cation's usual distance to its three nearest anions, and their means are over the cations. The mean bond length averages each kind of bond's median. The formation energy is from the elements' crystals and molecules, with no correction. The electrons' responses are plain r²SCAN's. The spectrum is of independent electrons on a finer mesh, with the empty bands raised by HSE06's shift. Tauc's line is fitted where α is 30,000 to 200,000 per cm, and no gap is given where it ends well below the cells' lowest transitions. The index is at 633 nm, from ε∞ in a finite field, with that spectrum's dispersion.", "check_against_measurements": {"summary": "Against measurements on dense films and bulk glasses of oxides and oxynitrides, this method's mean error, and its root-mean-square error in a change, were: density 1% low and 5% (45 cases); Young's modulus 18% low and 21% (29 cases); index 1% high and 3% (34 cases); dielectric constant κ 3% low and 37% (76 cases); Tauc gap 13% low and 23% (31 cases, and 1 with no value). Over amorphous materials of all sorts, they were 1% high and 2% for 50 bond lengths, and 1% high and 13% for 53 coordination numbers. No formation energy or thermal conductivity was compared.", "properties": {"density": {"bar": "met", "least_change_taken_as_resolved": "12%"}, "Young's modulus": {"bar": "missed, with an error in a change of 21% (23% among films), against a bar of 11% and 64% for predicting no change", "least_change_taken_as_resolved": "26%"}, "refractive index": {"bar": "missed, with an error in a change of 4.1% among films, against a bar of 3.5% and 19% for predicting no change", "least_change_taken_as_resolved": "7%"}, "dielectric constant κ": {"bar": "missed, with an error in a change of 37% (45% among films), against a bar of 15% and 90% for predicting no change", "least_change_taken_as_resolved": "57%"}, "Tauc gap": {"bar": "missed, with an error in a change of 23%, against a bar of 9% and 39% for predicting no change", "least_change_taken_as_resolved": "26%"}, "mean bond length": {"bar": "missed, with an error in a change of 2.7% among films, against a bar of 2% and 22% for predicting no change", "least_change_taken_as_resolved": "4%"}, "mean coordination number": {"bar": "missed, with an error in a change of 13% (15% among films), against a bar of 10% and 69% for predicting no change", "least_change_taken_as_resolved": "17%"}}}, "atoms_in_the_cell": {"B": 24, "Mg": 13, "O": 59, "Si": 5}, "density_g_per_cm3": 2.261, "youngs_modulus_gpa": 56.886, "mean_coordination": 3.69, "mean_bond_length_angstrom": 1.663, "formation_energy_ev_per_atom": -2.709, "static_dielectric_constant": 5.309, "refractive_index": 1.521, "tauc_gap_ev": 6.837, "bulk_modulus_gpa": 47.435, "shear_modulus_gpa": 21.877, "electronic_dielectric_constant": 2.285, "hse06_gap_between_levels_at_gamma_ev": 5.966, "failures": [], "structure_from_the_learned_potential": {"cubic_cell_side_angstrom": 10.692, "positions_angstrom": {"B": [[0.835, 4.999, 5.187], [8.957, 0.708, 3.157], [2.586, 3.055, 2.645], [9.763, 8.949, 3.549], [5.365, 6.457, 4.671], [10.483, 5.851, 8.131], [6.937, 10.369, 2.096], [0.697, 0.086, 9.905], [2.326, 4.822, 0.954], [8.532, 1.648, 5.48], [6.594, 6.996, 0.371], [2.444, 9.727, 0.406], [1.563, 9.269, 2.795], [9.507, 4.6, 1.349], [6.726, 5.857, 6.574], [1.591, 0.357, 6.416], [8.072, 9.879, 6.404], [5.274, 10.243, 8.26], [3.776, 9.74, 6.383], [4.778, 2.195, 3.807], [5.127, 3.617, 8.772], [5.77, 4.807, 0.306], [2.058, 6.728, 7.697], [1.421, 2.651, 5.549]], "Mg": [[0.101, 8.749, 7.715], [2.156, 1.973, 0.084], [2.989, 4.85, 9.107], [9.531, 0.472, 8.077], [5.493, 9.039, 10.63], [2.697, 7.583, 4.951], [4.099, 5.027, 2.648], [4.114, 1.987, 6.721], [9.264, 1.662, 0.502], [8.088, 7.704, 8.669], [4.936, 7.414, 7.492], [10.429, 6.54, 3.538], [3.693, 7.674, 1.754]], "O": [[2.09, 10.546, 10.003], [6.595, 2.16, 0.247], [6.844, 5.659, 0.096], [6.807, 6.67, 7.625], [5.287, 8.969, 8.635], [1.184, 5.726, 8.23], [5.981, 0.475, 8.969], [10.564, 9.918, 9.295], [3.998, 1.68, 0.449], [7.286, 7.983, 10.406], [6.321, 2.993, 8.453], [5.463, 5.873, 5.929], [3.992, 3.373, 8.076], [9.793, 4.715, 7.723], [0.769, 2.23, 4.436], [3.67, 3.079, 3.463], [3.596, 9.075, 0.406], [8.032, 0.486, 2.034], [10.117, 1.264, 2.426], [2.047, 1.736, 6.386], [6.787, 9.347, 2.968], [9.856, 5.615, 2.0], [9.897, 7.031, 8.343], [1.421, 10.484, 3.625], [2.066, 3.996, 10.611], [5.004, 4.528, 9.795], [5.928, 10.573, 1.166], [1.495, 9.674, 1.394], [0.328, 1.331, 10.321], [1.365, 6.065, 4.606], [5.001, 1.974, 5.069], [8.429, 1.444, 9.32], [8.876, 7.898, 3.904], [9.226, 3.569, 0.717], [8.292, 0.568, 6.341], [0.228, 8.464, 3.078], [2.607, 8.436, 3.19], [5.357, 4.342, 1.458], [4.223, 6.392, 3.975], [2.934, 6.01, 0.959], [7.681, 5.041, 6.052], [5.513, 1.762, 2.744], [3.341, 6.483, 8.057], [0.392, 0.02, 6.846], [10.114, 4.936, 5.125], [8.469, 1.642, 4.149], [1.531, 3.976, 5.826], [4.218, 8.539, 6.027], [6.497, 7.065, 4.201], [8.939, 2.747, 6.218], [8.68, 9.293, 7.462], [4.497, 0.0, 7.179], [9.32, 10.176, 3.834], [5.529, 7.385, 1.125], [2.172, 4.308, 2.299], [2.532, 10.144, 6.024], [1.593, 7.707, 6.902], [1.921, 1.955, 2.168], [7.23, 9.22, 5.563]], "Si": [[6.882, 1.773, 9.384], [0.853, 1.188, 3.17], [9.109, 4.349, 6.309], [5.382, 1.506, 1.138], [7.325, 8.423, 4.163]]}}, "structure_relaxed_by_dft": {"cubic_cell_side_angstrom": 10.683, "positions_angstrom": {"B": [[0.841, 5.006, 5.173], [8.946, 0.716, 3.154], [2.592, 3.035, 2.643], [9.759, 8.942, 3.547], [5.357, 6.445, 4.684], [10.489, 5.842, 8.137], [6.94, 10.349, 2.074], [0.679, 0.083, 9.878], [2.31, 4.809, 0.942], [8.515, 1.648, 5.479], [6.595, 6.986, 0.385], [2.437, 9.725, 0.387], [1.558, 9.262, 2.781], [9.49, 4.589, 1.333], [6.733, 5.855, 6.602], [1.585, 0.355, 6.405], [8.05, 9.864, 6.39], [5.267, 10.255, 8.247], [3.77, 9.731, 6.364], [4.782, 2.176, 3.823], [5.134, 3.647, 8.777], [5.774, 4.808, 0.335], [2.072, 6.728, 7.704], [1.434, 2.653, 5.542]], "Mg": [[0.104, 8.742, 7.685], [2.143, 1.962, 0.067], [2.998, 4.87, 9.127], [9.505, 0.459, 8.066], [5.487, 9.021, 10.616], [2.695, 7.579, 4.932], [4.074, 5.006, 2.675], [4.113, 1.999, 6.734], [9.253, 1.655, 0.503], [8.101, 7.709, 8.685], [4.948, 7.416, 7.488], [10.419, 6.532, 3.507], [3.668, 7.654, 1.72]], "O": [[2.082, 10.542, 9.971], [6.571, 2.176, 0.251], [6.868, 5.644, 0.14], [6.814, 6.664, 7.659], [5.304, 8.978, 8.62], [1.202, 5.727, 8.258], [5.951, 0.516, 8.955], [10.54, 9.894, 9.276], [3.982, 1.668, 0.453], [7.285, 7.985, 10.418], [6.337, 3.03, 8.459], [5.467, 5.886, 5.953], [3.996, 3.393, 8.081], [9.813, 4.698, 7.723], [0.775, 2.222, 4.437], [3.662, 3.048, 3.48], [3.592, 9.073, 0.393], [8.029, 0.485, 2.023], [10.108, 1.279, 2.425], [2.054, 1.733, 6.384], [6.796, 9.317, 2.938], [9.873, 5.608, 1.962], [9.897, 7.025, 8.326], [1.412, 10.473, 3.618], [2.059, 3.971, 10.596], [5.008, 4.553, 9.806], [5.926, 10.561, 1.147], [1.485, 9.678, 1.376], [0.314, 1.33, 10.299], [1.36, 6.076, 4.581], [5.017, 1.968, 5.088], [8.415, 1.429, 9.318], [8.875, 7.884, 3.914], [9.183, 3.556, 0.712], [8.268, 0.566, 6.34], [0.231, 8.455, 3.065], [2.612, 8.431, 3.165], [5.335, 4.339, 1.481], [4.206, 6.373, 3.996], [2.906, 6.005, 0.936], [7.683, 5.039, 6.071], [5.503, 1.735, 2.75], [3.358, 6.494, 8.07], [0.379, 0.028, 6.834], [10.108, 4.94, 5.129], [8.448, 1.642, 4.146], [1.549, 3.983, 5.798], [4.222, 8.529, 6.011], [6.484, 7.046, 4.192], [8.94, 2.742, 6.217], [8.665, 9.27, 7.442], [4.479, 0.008, 7.166], [9.314, 10.169, 3.832], [5.499, 7.363, 1.106], [2.188, 4.295, 2.296], [2.518, 10.121, 6.011], [1.596, 7.69, 6.887], [1.921, 1.944, 2.157], [7.209, 9.212, 5.54]], "Si": [[6.873, 1.794, 9.38], [0.854, 1.192, 3.165], [9.11, 4.341, 6.313], [5.37, 1.499, 1.141], [7.313, 8.401, 4.148]]}}, "run_times": ["melt and quench on the learned potential PET-MAD-S 1.6 (with VASP's single points, to correct its pressure), 6 runs (101 atoms): 6,471 to 6,590 s each on 4 vCPUs (AMD EPYC).", "r²SCAN+rVV10 relaxation in VASP, 6 runs (101 atoms): 220 to 513 s each on 16 vCPUs (AMD EPYC).", "r²SCAN response to a field in VASP, 4 runs (101 atoms): 491 to 768 s each on 16 vCPUs (AMD EPYC, Intel Xeon).", "r²SCAN+rVV10 force constants in VASP, 4 runs (101 atoms): 396 to 487 s each on 16 vCPUs (AMD EPYC, Intel Xeon).", "r²SCAN+rVV10 elastic constants in VASP, 6 runs (101 atoms): 554 to 1,232 s each on 16 vCPUs (AMD EPYC, Intel Xeon).", "HSE06 levels in VASP, 4 runs (101 atoms): 80 to 148 s each on 16 vCPUs (AMD EPYC).", "r²SCAN optical spectrum in VASP, 4 runs (101 atoms): 340 to 632 s each on 16 vCPUs (AMD EPYC, Intel Xeon)."]}